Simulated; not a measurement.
{"formula": "Mn2SnS4", "space_group": "Cmmm", "property": "band gap and magnetic moments under pressure", "method": {"name": "r²SCAN, from cells of slightly less and more volume with the shape and atoms relaxed, at 0 K", "program": "dft", "known_error": "In our tests of r²SCAN on nine mostly stiff crystals without moments, the gap's dE/d ln V was on average 1.0 eV from the measured one and its dE/dP 7 meV per GPa, though a soft crystal's error per GPa can be many times that, and those tests say nothing of a magnet's slopes."}, "notes": ["The slopes leave out spin–orbit coupling, which can change them.", "The remaining notes are on the crystal's structure and ground state.", "r²SCAN can choose the wrong magnetic order, or give one to a crystal that really has none."], "caution": "The crystal's structure or ground state is in some doubt; see the notes after the results.", "values": {"gap_slope_with_pressure_meV_per_GPa": -65.8, "gap_slope_with_log_volume_eV": 3.84, "least_direct_gap_slope_with_log_volume_eV": 3.85, "log_moment_slope_with_log_volume": 0.21, "hydrostatic_bulk_modulus_GPa": 58.4}, "structure": {"cell": {"a": 7.362, "b": 10.432, "c": 3.666}, "sites": [["Mn", "4e", 0.25, 0.25, 0], ["Sn", "2c", 0.5, 0, 0.5], ["S", "4g", 0.2564, 0, 0], ["S", "4j", 0, 0.2559, 0.5]], "relaxed_in": "r²SCAN", "starting_structure": "a calculated one from the Materials Project"}, "ground_state": {"method": "r²SCAN", "program": "dft", "energy_above_hull_meV_per_atom": 19, "band_gap_eV": 0.62, "band_gap_with_spin_orbit_eV": 0.62, "magnetic_order": "antiferromagnetic"}, "notes_on_the_results": {"notes": ["With 2% less and more volume (steps of 0.02 in ln V), and the shape and atoms relaxed, in the same magnetic order, the pressure changes by +1.21 and −1.12 GPa, which is a bulk modulus of 58.4 GPa. Each 1% of volume changes a by 0.45%, b by 0.31% and c by 0.24%.", "The r²SCAN gap changes by −77 meV when squeezed and by +77 meV when stretched, so dE/d ln V is 3.84 eV and dE/dP is −65.8 meV per GPa.", "The least direct gap changes by −76 meV when squeezed and by +78 meV when stretched, so its dE/d ln V is 3.85 eV and its dE/dP is −66.0 meV per GPa.", "The integral of the spin density's size, which is 1.33 μB per atom, changes by −0.43% when squeezed and by +0.41% when stretched, so d ln m/d ln V is 0.21.", "The remaining notes are on the crystal's structure and ground state.", "Without a U, the gap in r²SCAN of a compound with moments on an open d shell can be several times too narrow."]}, "run_times": {"this_property": ["r²SCAN relaxation in a fixed cell, 6 runs (7 atoms, 250 k-points, spin-polarised): from 19 s (1 step) to 47 s (5 steps) on 16 vCPUs (AMD EPYC), summing to 3.1 min.", "r²SCAN single point with band energies, 3 runs (7 atoms, 250 k-points, bands at 78 k-points, spin-polarised): 13 to 14 s each on 16 vCPUs (AMD EPYC), summing to 41 s.", "Together these used 60 vCPU-minutes."]}}